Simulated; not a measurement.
{"formula": "Cu3CdTi4O12", "space_group": "Im-3", "property": "magnetic ground state among collinear orders", "method": {"name": "r²SCAN+U (U = 3 eV on Cu and 1.4 eV on Ti)", "program": "dft", "known_error": "It can choose the wrong order, or give one to a crystal that really has none, and on three antiferromagnets of divalent Cu in our tests, r²SCAN with a U made the strongest coupling 1.3 to 1.9 times the measured one. Its competing phases and elements may have used one too. Put on one zero, their energies agreed within 0.13 meV per atom in nine of ten, but about one magnetic run in fifty ended in another state."}, "notes": ["The moments are spins alone, and a site's is that within a sphere whose radius is about 0.4 of its atom's shortest bond.", "In our tests on ten oxides and oxychlorides of divalent Cu, the gap in r²SCAN with a U missed measured ones by 0.4 eV on average, and was from 1.0 too narrow to 0.4 too wide."], "caution": "Some of these results are doubtful; see the notes after them.", "values": {"magnetic_order": "antiferromagnetic", "kind_of_order_is_decided_in_this_method": true, "net_moment_μB_per_formula_unit": 0.0, "site_moments_μB": {"Cu": [0.69, -0.69], "O": [0.06, -0.06]}, "list_of_orders": [{"order": "the ground state's order (spins opposed in all of the Cu–Cu pairs at 3.70 Å)", "energy_meV_per_magnetic_atom": -3.3}, {"order": "spins opposed in 1/3 of the Cu–Cu pairs at 3.70 Å", "energy_meV_per_magnetic_atom": -2.0}, {"order": "parallel spins", "energy_meV_per_magnetic_atom": 0}, {"order": "spins opposed in 2/3 of the Cu–Cu pairs at 3.70 Å", "energy_meV_per_magnetic_atom": 2.4}]}, "structure": {"cell": {"a": 7.397}, "sites": [["Cu", "6b", 0, 0.5, 0.5], ["Cd", "2a", 0, 0, 0], ["Ti", "8c", 0.25, 0.25, 0.25], ["O", "24g", 0, 0.179, 0.3042]], "relaxed_in": "r²SCAN+U (U = 3 eV on Cu and 1.4 eV on Ti)", "starting_structure": "a measured one from the Crystallography Open Database"}, "ground_state": {"method": "r²SCAN+U", "program": "dft", "energy_above_hull_meV_per_atom": 25}, "notes_on_the_results": {"notes": ["By their coarse meshes of k-points, the list's energies can be several meV off.", "Spins are opposed in all of the Cu–Cu pairs at 3.70 Å and in none at 5.23 Å. The spins form alternating (111) layers, 2.1 Å apart.", "This is the lowest state found from five collinear starts. The list's distances and energies, per Cu, are from rougher runs with fewer k-points, on the structure relaxed from parallel spins. With the full k-points, and relaxed only where that promised a gain, this state lies 3.3 meV per Cu below parallel spins. Relaxing this order promised next to no gain, so its structure is the one to which the parallel start relaxed. The list leaves out the state without moments, which lies at +566.", "The electrons with a U may settle in several states, and this is the lowest that a search found in this cell."]}}